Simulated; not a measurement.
{"step": "Si• + HCl → Si–Cl + H", "site": "a dangling bond on Si, backed by one Ge, one O and one Si", "place": "0.6 Å into the Si₀.₇₅Ge₀.₂₅ from interface 1, the upper (001) face of Si₀.₇₅Ge₀.₂₅ under SiO₂", "stack": "HfO₂/SiO₂ on Si₀.₇₅Ge₀.₂₅(001)", "series": ["a molecule that passivates one dangling bond and frees an H atom (at H102, a dangling bond on Si, backed by one Ge, one O and one Si) in a stack of HfO₂/SiO₂ on Si₀.₇₅Ge₀.₂₅(001), by the molecule", "the step X• + HCl → X–Cl + H (X is the site's own atom), at the dangling bonds in a stack of HfO₂/SiO₂ on Si₀.₇₅Ge₀.₂₅(001)", "X• + HCl → X–Cl + H (X is the site's own atom), at the dangling bond that H102 leaves in a stack of HfO₂/SiO₂ on Si(001), and in stacks of the same bonding, by the channel's share of Ge"], "model": "The clean cell has 289 atoms and is 10.9 × 10.9 Å in the plane. It repeats 16 Å of Si₀.₇₅Ge₀.₂₅, 6 Å of amorphous SiO₂, 10 Å of amorphous HfO₂ and 6 Å of amorphous SiO₂, with no vacuum. The cell is a periodic stack of 16 Å of Si₀.₇₅Ge₀.₂₅(001), at Si's r²SCAN lattice in the plane, and 10 Å of amorphous HfO₂, of about 9.5 g/cm³, with 6 Å of amorphous SiO₂ between them on each side. The alloy is ordered, and its outermost plane on each face is all Si. The channel's two faces have 24 Si–O and 4 Si–H bonds, and 2 Si–Si between their own atoms. The film has just enough oxygen to close every shell. The learned potentials NEP89 and PET-MAD melted the film and cooled it over about 160 ps, with restraints that kept the faces' chosen bonds, the layers and a small dipole, and kept it from crystallising. It was chosen from several such quenches for a clean gap and a weak field in the channel, in r²SCAN, as HfO₂/SiO₂ on Si(001), whose elements were then changed. r²SCAN made and undid 12 defects in it, to let it settle, and relaxed its atoms and its period. A real interface has many local structures, and this is only one model.", "method": "Plane-wave PAW DFT in our DFT code, with waves that fade out about a cutoff of 510 eV and end at 561, the one k-point (¼, ¼, ¼) and 0.01 eV of Gaussian smearing. A model of springs sketched routes for this step, with its possible partners and the sides from which they meet. A learned potential followed those, and proposed 3 routes. The meta-GGA r²SCAN took a single point at each one's top, and relaxed the ends of each, with all atoms free in a fixed lattice. It ran a climbing-image nudged elastic band of five inner images on 3 of them, and the one with about the lowest top is given, with a preference for the named bonds and for low ends. The values in the screened hybrid HSE06, the double range-separated hybrid HISS, the long-range corrected hybrid LC-ωPBE, r²SCAN+rVV10 and the GGA RPBE are single points on r²SCAN's structures. The periodic images of each stage's fitted dipole are removed by this study's own model of layered dielectrics. Every functional's start, top and end were solved with a search for lower electronic states. This is one step at one site of one model, and another mechanism can be lower. The energies have no vibrations, tunnelling or temperature.", "known_errors": "Against 10 measured activation energies of H₂'s reaction with dangling bonds and of the H's loss, with zero-point terms, HSE06 was 0.35 eV off on average (16% of their size). That missed our marks, but beat predicting no change between like cases. The others' mean misses were: HISS 0.36 eV (17%), r²SCAN 0.39 eV (18%). At the Si and Ge of a channel, its barriers counted from H₂ in the gas were on average 0.33 eV too low (21%), and its energies to free an H atom 0.48 eV too high (18%). Some of the measured barriers count from H₂ dissolved in the oxide, which could move that first error by 0.1 eV (6%) either way. Those are all in Si, SiGe, SiC or SiO₂, and no other material's, passivant's or step's energy was checked. In 162 cases drawn at random, a wider search from another seed found a top over 0.1 eV lower in r²SCAN for 11, by up to 1.05 eV (65% of its barrier). In 124 cases, VASP's r²SCAN barrier on the same structures differed by 0.01 eV on average (0.9%). A site alone was relaxed once from the clean stack's structure, with no search for lower forms. ", "notes": ["In r²SCAN the molecule starts bonded to Hf140, 0.72 eV under the separated parts, so the barrier from the start includes freeing it from there.", "In r²SCAN the H that is given off ends bonded to Si84, and not as a free atom.", "In r²SCAN the program warned that an end may lie above its minimum, which would make the barrier from it too low.", "The hybrids' values are single points on r²SCAN's path.", "In r²SCAN another route's end, with the products placed otherwise, lies 0.81 eV under this one's, so the barrier from there is that much higher.", "In HSE06, HISS, LC-ωPBE, r²SCAN, r²SCAN+rVV10 and RPBE the top has an electron in the stack's own bands, or on atoms further from the site. Its energy then may depend on this thin cell, so no barrier or reaction energy uses it."], "conventions": "The reaction energy is the end's less the start's. Each is this route's own local minimum, with the reactants or the products side by side, and their lowest form can lie well under it. Atoms keep their numbers in the clean stack, but for added ones and the site's own H, which follow those, and z runs across the layers. Each near atom is given in one periodic image, so a bond may cross the cell's edge. An IAO charge is an atom's charge in our DFT code's intrinsic atomic orbitals.", "bonds_in_r²SCAN": {"broken": ["Hf140–Cl290", "Cl290–H291"], "formed": ["Si84–H291", "Si91–Cl290"]}, "reaction_energy_eV": {"HSE06": 0.66, "HISS": 0.68, "LC-ωPBE": 0.69, "r²SCAN": 0.58, "r²SCAN+rVV10": 0.58, "RPBE": 0.88}, "eV over the neutral dangling bond alone and HCl in the gas": {"start": {"HSE06": -0.49, "HISS": -0.56, "LC-ωPBE": -0.48, "r²SCAN": -0.72, "r²SCAN+rVV10": -1.01, "RPBE": -0.09}, "end": {"HSE06": 0.17, "HISS": 0.12, "LC-ωPBE": 0.22, "r²SCAN": -0.14, "r²SCAN+rVV10": -0.43, "RPBE": 0.79}}, "eV over the neutral passivated site alone and a free H atom": {"start": {"HSE06": -1.28, "HISS": -1.21, "LC-ωPBE": -1.08, "r²SCAN": -1.37, "r²SCAN+rVV10": -1.43, "RPBE": -1.44}, "end": {"HSE06": -0.61, "HISS": -0.53, "LC-ωPBE": -0.38, "r²SCAN": -0.79, "r²SCAN+rVV10": -0.85, "RPBE": -0.56}}, "reaction_energy_between_the_separated_parts_eV": {"HSE06": 0.79, "HISS": 0.65, "LC-ωPBE": 0.6, "r²SCAN": 0.65, "r²SCAN+rVV10": 0.42, "RPBE": 1.35}, "agreement_of_the_functionals": {"all_give_the_reaction_energy_one_sign": true}, "paths": {"r²SCAN": {"distance_along_it_angstrom": [0.0, 2.24, 3.57, 6.07, 9.07, 10.72, 12.09], "uncorrected_energy_eV": [0.0, 0.15, 0.14, 0.75, 1.44, 1.75, 0.58], "lengths_angstrom": {"Si84–H291": [5.48, 4.57, 4.62, 3.83, 2.45, 2.26, 1.53], "Si91–Cl290": [6.62, 6.69, 6.62, 5.49, 3.2, 2.5, 2.07], "Hf140–Cl290": [2.73, 2.7, 2.74, 3.85, 6.26, 7.24, 7.49], "Cl290–H291": [1.32, 1.29, 1.3, 1.28, 1.29, 1.35, 2.5]}}}, "hydrogen's_vibrations_in_r²SCAN": {"moving_atoms_with_all_others_held": ["H291"], "harmonic_modes_per_cm": {"start": [465, 696, 2412], "top": [412, 544, 1918], "end": [481, 636, 1857]}, "note": "The top's unstable mode needs atoms that are held here, so it isn't among these, and the top's zero-point term keeps a mode too many.", "zero_point_energy_to_add_eV": {"barrier": {"H": -0.043, "D": -0.031}, "reverse_barrier": {"H": -0.006, "D": -0.004}, "reaction_energy": {"H": -0.037, "D": -0.026}}}, "electrons_in_HSE06": {"gap of Si₀.₇₅Ge₀.₂₅, eV": 0.91, "start": {"iao_charges": {"Cl290": -0.09, "H291": 0.26, "Si91": 0.54}, "hirshfeld_spins": {"Si91": 0.55}}, "top": {"iao_charges": {"Cl290": -0.01, "H291": 0.2, "Si91": 0.76}, "hirshfeld_spins": {"Si91": 0.08, "Si88": 0.04, "Si92": 0.03, "Si93": 0.03}}, "end": {"iao_charges": {"Cl290": -0.26, "H291": -0.05, "Si91": 0.85}, "hirshfeld_spins": {"Ge79": 0.21, "H291": 0.13, "Si84": 0.1, "Si95": 0.08}, "localised orbitals over the valence edge of Si₀.₇₅Ge₀.₂₅": [{"eV": 0.61, "spin": "down", "filling": 0.0, "largest_shares": {"Ge79": 0.18, "H291": 0.13, "Si84": 0.07, "Si95": 0.07}}]}}, "ends_in_r²SCAN": {"start": [{"atom": "Cl290", "bonds_angstrom": {"H291": 1.32, "Hf140": 2.728}, "bond_angles_degrees": [100.1]}, {"atom": "H291", "bonds_angstrom": {"Cl290": 1.32}}, {"atom": "Si91", "bonds_angstrom": {"O97": 1.663, "Si88": 2.326, "Ge81": 2.348}, "bond_angles_degrees": [107.0, 107.1, 111.5]}], "end": [{"atom": "Cl290", "bonds_angstrom": {"Si91": 2.068}}, {"atom": "H291", "bonds_angstrom": {"Si84": 1.53}}, {"atom": "Si91", "bonds_angstrom": {"O97": 1.654, "Cl290": 2.068, "Si88": 2.304, "Ge81": 2.326}, "bond_angles_degrees": [101.5, 101.8, 109.9, 110.1, 115.7, 117.6]}]}, "near_atoms_in_r²SCAN_angstrom": {"start": {"H291": [1.13, 2.72, 3.6], "Cl290": [2.02, 1.75, 3.58], "Si84": [1.76, 0.5, -1.37], "Si92": [0.77, 2.35, -0.21], "O103": [-0.04, 2.22, 1.25], "Si91": [-2.48, -1.2, -0.27], "Si76": [0.49, -0.87, -2.84], "O106": [2.62, -0.98, 1.33], "Ge81": [-0.92, -2.31, -1.62], "O101": [0.62, -3.14, 1.04], "Si95": [3.35, -0.65, -0.09], "Si275": [-1.2, 2.96, 2.12], "O272": [-1.39, -2.45, 2.68], "Si90": [0.17, -3.9, -0.32], "Si88": [-3.63, 0.44, -1.46], "O205": [-2.15, 1.89, 2.86], "O129": [-3.24, -0.48, 2.56], "O97": [-3.6, -2.33, 0.21], "Si175": [-3.56, 1.09, 2.81], "Si217": [-2.84, -1.91, 3.24], "O214": [-0.4, 3.8, 3.28], "O169": [3.52, -0.91, 3.89], "H104": [2.79, 4.44, 1.26], "Si94": [-4.69, -3.48, -0.24], "Si254": [-0.37, 5.21, 4.15], "O173": [1.68, 1.8, 6.66], "O201": [4.21, 3.72, 4.6], "O139": [3.85, 0.21, 6.11], "Hf140": [3.46, 2.37, 5.82], "O241": [0.49, 5.0, 5.49]}, "top, those over 0.1 Å from the start": {"H291": [0.0, 0.0, 0.0], "Cl290": [-0.96, -0.28, 0.9], "Si92": [0.81, 2.46, -0.2], "O103": [0.06, 2.39, 1.3], "Si91": [-2.57, -1.37, -0.67], "Ge81": [-0.85, -2.45, -1.75], "O214": [-0.57, 3.86, 3.35], "O173": [1.67, 1.81, 6.5], "Hf140": [3.52, 2.38, 5.92]}, "end, those over 0.1 Å from the start": {"H291": [0.94, -0.62, -0.25], "Cl290": [-1.29, -0.16, 0.78], "Si84": [1.63, 0.36, -1.2], "O103": [0.05, 2.37, 1.34], "Si91": [-2.48, -1.25, -0.51], "O106": [2.75, -1.05, 1.34], "Ge81": [-0.9, -2.41, -1.77], "Si88": [-3.66, 0.43, -1.56], "O129": [-3.38, -0.51, 2.7], "O214": [-0.57, 3.89, 3.35], "O173": [1.66, 1.81, 6.51], "Hf140": [3.52, 2.37, 5.93]}}, "other_routes_in_r²SCAN": ["Its top lies 0.54 eV under the given one's, and in it Si84–Cl290 also forms and Si91–Cl290 doesn't change as named.", "Its top lies 0.00 eV over the given one's."], "run_times": ["r²SCAN relaxation in our DFT code (289 atoms): 197 s on 16 vCPUs (AMD EPYC).", "r²SCAN single point with a search for lower states in our DFT code, 2 runs (288 to 289 atoms): 242 to 583 s each on 32 vCPUs (AMD EPYC, Intel Xeon).", "sketches of the reaction's routes from a model of springs: 4 s on 2 vCPUs (AMD EPYC).", "searches for saddles and their ends with a learned potential, and not DFT (290 atoms): 82 s on one shared H100.", "r²SCAN single point in our DFT code, 3 runs (290 atoms): 103 to 133 s each on 32 vCPUs (AMD EPYC).", "r²SCAN relaxation of a reaction's end in our DFT code, 7 runs (288 to 290 atoms): 295 to 1,566 s each on 32 vCPUs (AMD EPYC, AMD EPYC 9755, Intel Xeon).", "r²SCAN elastic band in our DFT code, 3 runs (290 atoms): 4,544 to 13,621 s each on 32 vCPUs (Intel Xeon).", "r²SCAN single point with a search for lower states in our DFT code, 4 runs (289 to 290 atoms): 21 to 29 s each on one H100.", "r²SCAN relaxation of a reaction's end in our DFT code (289 atoms): 21 s on one H100.", "HSE06 single point with a search for lower states in our DFT code, 6 runs (288 to 290 atoms): 69 to 97 s each on one H100.", "HISS single point with a search for lower states in our DFT code, 6 runs (288 to 290 atoms): 98 to 136 s each on one H100.", "RPBE single point with a search for lower states in our DFT code, 4 runs (289 to 290 atoms): 14 to 25 s each on one H100.", "RPBE single point with a search for lower states in our DFT code, 2 runs (288 to 289 atoms): 91 to 168 s each on 32 vCPUs (AMD EPYC).", "r²SCAN+rVV10 single point with a search for lower states in our DFT code, 4 runs (289 to 290 atoms): 21 to 30 s each on one H100.", "r²SCAN+rVV10 single point with a search for lower states in our DFT code, 2 runs (288 to 289 atoms): 119 to 415 s each on 32 vCPUs (AMD EPYC, Intel Xeon).", "LC-ωPBE single point with a search for lower states in our DFT code, 6 runs (288 to 290 atoms): 147 to 447 s each on one H100.", "r²SCAN displacements of hydrogen in our DFT code, 3 runs (290 atoms): 595 to 1,957 s each on 32 vCPUs (AMD EPYC 9755, Intel Xeon)."]}